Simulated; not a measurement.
{"subject": "Diffusion of V along the coincidence interface of Ru(0001) with β-Si3N4(0001)", "series": ["Solutes and the host's own atoms diffusing along the coincidence interface of Ru(0001) with β-Si3N4(0001), in which the moving element changes", "Diffusion of V along interfaces of Ru (hcp), in which the liner or cap changes"], "method": "Plane-wave PAW r²SCAN, at a cutoff of 510 eV, with no spin–orbit coupling, zero-point energy, tunnelling or entropy. The periodic cell has 318 sites and one defect, 13.5 Å from its images. Its size is fixed, as are the atoms at its second interface, 12.5 Å away. The perfect crystal's cell has 96 sites, and meshes that are about as dense. A learned potential proposed the defect's forms and the hops between them, some of several atoms at once, from 4.5 Å into the Ru, where heights are negative, to 1.0 Å beyond the interface. The guest wasn't tried on the sites of the Si3N4 or inside that, where it may lie lower. An optimiser of ours then relaxed on r²SCAN's forces the forms that might be lowest, and the forms and saddles of the lowest routes, aiming at 0.03 eV/Å, on 2 k-points and with a Gaussian smearing of 0.25 eV. It passed by those of the host's hops that the potential, corrected by the case's DFT results, put about 0.3 eV or more under their route's top. For some lesser hop it found only a path that stays under the route's top, and no saddle. Hops in which atoms pass from site to site in a ring round the cell were left out. Each relaxed hop was traced from end to end, in steps that move no atom by more than about 1 Å, so a short one may have no points but its ends and its top. No frequencies were calculated. Each energy is a single point on 16 k-points, with a search for lower electronic states, extrapolated from a smearing of 0.15 eV. There the program solves a few k-points and interpolates to the rest, and the search's trials take a coarser mesh. The other methods are such single points on r²SCAN's deciding structures, on 16 k-points, scaled to their own volume of Ru: PBEsol (480 eV, lengths × 0.9954) and RPBE (480 eV, lengths × 1.0116). Lengths, charges and moments are r²SCAN's. A route is a chain of hops that carries V on without end, at least partly along the named direction, and its migration barrier is its highest point over that defect's lowest form. A guest and its vacancy or extra atom travel together, within about half the cell's width, so routes on which they part are left out. Each activation energy counts from the lowest state in its own cell, so where the interface binds the mover it can have a higher one than the crystal and still carry more. An activation energy adds the cost of forming that defect from the lowest state of V in the same cell, with the host's atoms taken from or given to the perfect crystal.", "known_errors": "In random cases without a gap, a second search, twice as hard and on another potential, changed the easiest direction's value by 0.03 eV on average (2% of the mean value), and by over 0.1 eV in 4 of 32, and the other direction's by 0.02 eV on average (1% of the mean value), and by over 0.1 eV in 3 of 32. In tests, mostly of metals' grain boundaries, a new search in a cell of about twice the area changed the easiest direction's value by 0.15 eV on average (8% of the mean value), and by over 0.1 eV in 7 of 12, and the other direction's by 0.13 eV on average (6% of the mean value), and by over 0.1 eV in 3 of 11. One ordered boundary or interface at 0 K isn't a real one, which is more disordered and has many routes.", "lab_check": "This sort missed its lab check, of activation energies along wires' interfaces. Differences between liners or caps were off by 0.39 eV, or 128% of their measured size. Real liners and caps are often amorphous, and ours are crystals.", "clean_interface": {"method": "r²SCAN", "surface_cells_of_wire_and_partner": [25, 3], "angle_between_their_shortest_lattice_vectors_deg": 30.0, "wire_strain_percent": 0, "partner_principal_strains_percent": [2.6, 2.6], "wire_thickness_A": 12.5, "partner_thickness_A": 12.0, "wire_atoms_in_a_full_layer": 25, "wire_atoms_added_at_the_interface": 0, "wires_outer_layers": [{"atoms": 25, "spacing_from_the_partners_first_layer_A": 2.01}], "pairs_across_the_interface": {"Ru-N": {"shortest_A": 2.09, "within_2.6_A": {"pairs_per_nm2": 11.4, "mean_A": 2.26}}, "Ru-Si": {"shortest_A": 2.3, "within_3.08_A": {"pairs_per_nm2": 17.1, "mean_A": 2.69}}}, "work_of_separation_J_m2": 2.63, "work_of_parting_one_layer_within_the_wire_J_m2": 5.14, "found_by": "learned potentials' searches over translations and the number of the wire's atoms, with the lowest forms relaxed in r²SCAN. The orientation and termination were chosen, and the interface was kept sharp."}, "in_the_perfect_crystal": [{"defect": "V on a site", "searched": {"PET-MAD": {"starts": 5, "forms": 1}, "r²SCAN": {"forms": 1}}, "forms": [{"form": "A", "V": {"neighbours_A": {"Ru": [2.63, 2.63, 2.63, 2.63, 2.63, 2.63, 2.7, 2.7, 2.7, 2.7, 2.7, 2.71]}, "next_atom_beyond_those_A": 3.78, "Voronoi_volume_A3": 13.4, "from_the_nearest_Ru_site_A": 0.0, "Bader_charge_e": 1.17, "moment_muB": -0.0}, "over_the_lowest_form_eV": {"r²SCAN": 0.0}}], "lowest_form_over_the_lowest_state_of_V_here_eV": {"r²SCAN": 0.0, "PBEsol": 0.0, "RPBE": 0.0}}, {"defect": "V in place of Ru, with one Ru vacancy", "searched": {"PET-MAD": {"starts": 40, "forms": 13, "paths": 42}, "r²SCAN": {"forms": 11, "paths": 2, "further_tops_looked_at": 2}}, "forms": [{"form": "A", "V": {"neighbours_A": {"Ru": [2.61, 2.62, 2.63, 2.64, 2.65, 2.67, 2.68, 2.69, 2.7, 2.71, 2.72, 2.72]}, "next_atom_beyond_those_A": 3.75, "Voronoi_volume_A3": 13.4, "from_the_nearest_Ru_site_A": 0.04, "Bader_charge_e": 1.18, "moment_muB": 0.0}, "emptiest_Ru_site_before_it_was_emptied": {"neighbours_A": {"Ru": [2.64, 2.64, 2.64, 2.64, 2.64, 2.64, 2.7, 2.7, 2.7, 2.7, 2.7, 2.7]}, "next_atom_beyond_those_A": 3.78, "Voronoi_volume_A3": 13.5}, "nearest_atom_to_that_site_now_A": 2.61, "V_to_that_A": 5.02, "over_the_lowest_form_eV": {"r²SCAN": 0.0}}, {"form": "B", "V": {"neighbours_A": {"Ru": [2.63, 2.63, 2.63, 2.63, 2.63, 2.63, 2.7, 2.7, 2.71, 2.71, 2.71, 2.71]}, "next_atom_beyond_those_A": 3.77, "Voronoi_volume_A3": 13.4, "from_the_nearest_Ru_site_A": 0.01, "Bader_charge_e": 1.18, "moment_muB": 0.0}, "emptiest_Ru_site_before_it_was_emptied": {"neighbours_A": {"Ru": [2.64, 2.64, 2.64, 2.64, 2.64, 2.64, 2.7, 2.7, 2.7, 2.7, 2.7, 2.7]}, "next_atom_beyond_those_A": 3.78, "Voronoi_volume_A3": 13.5}, "nearest_atom_to_that_site_now_A": 2.61, "V_to_that_A": 5.41, "over_the_lowest_form_eV": {"r²SCAN": 0.06}}, {"form": "C", "V": {"neighbours_A": {"Ru": [2.6, 2.61, 2.63, 2.64, 2.65, 2.66, 2.66, 2.7, 2.71, 2.73, 2.74]}, "next_atom_beyond_those_A": 3.74, "Voronoi_volume_A3": 14.5, "from_the_nearest_Ru_site_A": 0.05, "Bader_charge_e": 1.16, "moment_muB": 0.0}, "emptiest_Ru_site_before_it_was_emptied": {"neighbours_A": {"Ru": [2.64, 2.64, 2.64, 2.64, 2.64, 2.64, 2.7, 2.7, 2.7, 2.7, 2.7, 2.7]}, "next_atom_beyond_those_A": 3.78, "Voronoi_volume_A3": 13.5}, "nearest_atom_to_that_site_now_A": 2.59, "V_to_that_A": 2.59, "over_the_lowest_form_eV": {"r²SCAN": 0.09}}, {"form": "D", "V": {"neighbours_A": {"Ru": [2.6, 2.6, 2.64, 2.64, 2.64, 2.64, 2.65, 2.7, 2.72, 2.76, 2.78]}, "next_atom_beyond_those_A": 3.72, "Voronoi_volume_A3": 14.5, "from_the_nearest_Ru_site_A": 0.07, "Bader_charge_e": 1.15, "moment_muB": 0.0}, "emptiest_Ru_site_before_it_was_emptied": {"neighbours_A": {"Ru": [2.64, 2.64, 2.64, 2.64, 2.64, 2.64, 2.7, 2.7, 2.7, 2.7, 2.7, 2.7]}, "next_atom_beyond_those_A": 3.78, "Voronoi_volume_A3": 13.5}, "nearest_atom_to_that_site_now_A": 2.6, "V_to_that_A": 2.65, "over_the_lowest_form_eV": {"r²SCAN": 0.17}}], "lowest_form_over_the_lowest_state_of_V_here_eV": {"r²SCAN": 2.8, "PBEsol": 3.03, "RPBE": 2.64}, "main_hops": [{"hop": 1, "between_forms": ["C", "C"], "atoms_that_move_A": [["V", 2.54]], "V_at_the_top": {"neighbours_A": {"Ru": [2.4, 2.4, 2.4, 2.4]}, "next_atom_beyond_those_A": 2.98, "Voronoi_volume_A3": 16.9, "Bader_charge_e": 1.16, "moment_muB": -0.0}, "top_over_its_two_ends_eV": {"r²SCAN": [1.11, 1.11]}, "top_over_the_lowest_form_eV": {"r²SCAN": 1.2}}, {"hop": 2, "between_forms": ["C", "D"], "atoms_that_move_A": [["Ru", 2.58]], "Ru_at_the_top": {"neighbours_A": {"V": [2.3], "Ru": [2.43, 2.49, 2.59, 2.83, 2.88]}, "next_atom_beyond_those_A": 3.08, "Voronoi_volume_A3": 17.1, "Bader_charge_e": -0.11, "moment_muB": -0.0}, "top_over_its_two_ends_eV": {"r²SCAN": [2.06, 1.99]}, "top_over_the_lowest_form_eV": {"r²SCAN": 2.15}}], "lowest_route_in_any_direction": {"hops_in_a_repeat": 6, "repeat_A": 4.26, "highest_hop": 2, "migration_barrier_eV": {"r²SCAN": 2.15, "PBEsol": 2.22, "RPBE": 2.0}}}, {"defect": "V as an interstitial, or on a site beside an interstitial Ru atom", "not_calculated": "The learned potential put this defect's forms, and any routes that it found, over 1 eV above another's."}], "at_the_interface": [{"defect": "V on a site", "searched": {"PET-MAD": {"starts": 34, "forms": 18}, "r²SCAN": {"forms": 5}}, "forms": [{"form": "A", "V": {"height_A": -0.81, "neighbours_A": {"N": [1.99]}, "next_atom_beyond_those_A": 2.55, "Voronoi_volume_A3": 14.2, "from_the_nearest_Ru_site_A": 0.17, "Bader_charge_e": 1.28, "moment_muB": 0.0}, "over_the_lowest_form_eV": {"r²SCAN": 0.0}}, {"form": "B", "V": {"height_A": -0.85, "neighbours_A": {"N": [2.05]}, "next_atom_beyond_those_A": 2.55, "Voronoi_volume_A3": 13.9, "from_the_nearest_Ru_site_A": 0.1, "Bader_charge_e": 1.28, "moment_muB": 0.0}, "over_the_lowest_form_eV": {"r²SCAN": 0.06}}, {"form": "C", "V": {"height_A": -0.93, "neighbours_A": {"N": [1.94]}, "next_atom_beyond_those_A": 2.49, "Voronoi_volume_A3": 12.6, "from_the_nearest_Ru_site_A": 0.13, "Bader_charge_e": 1.26, "moment_muB": 0.0}, "over_the_lowest_form_eV": {"r²SCAN": 0.09}}], "lowest_form_over_the_lowest_state_of_V_here_eV": {"r²SCAN": 0.0, "PBEsol": 0.0, "RPBE": 0.0}}, {"defect": "V in place of Ru, with one Ru vacancy", "searched": {"PET-MAD": {"starts": 292, "forms": 269, "paths": 253}, "r²SCAN": {"forms": 21, "paths": 12, "further_tops_looked_at": 9}}, "forms": [{"form": "A", "V": {"height_A": -0.83, "neighbours_A": {"N": [1.98]}, "next_atom_beyond_those_A": 2.54, "Voronoi_volume_A3": 14.8, "from_the_nearest_Ru_site_A": 0.17, "Bader_charge_e": 1.26, "moment_muB": 0.0}, "emptiest_Ru_site_before_it_was_emptied": {"height_A": -1.07, "neighbours_A": {"N": [2.23], "Si": [2.38], "Ru": [2.52, 2.59, 2.62, 2.65, 2.68, 2.7, 2.78, 2.82, 2.82]}, "next_atom_beyond_those_A": 3.02, "Voronoi_volume_A3": 13.0}, "nearest_atom_to_that_site_now_A": 2.13, "V_to_that_A": 2.79, "over_the_lowest_form_eV": {"r²SCAN": 0.0}}, {"form": "B", "V": {"height_A": -0.93, "neighbours_A": {"N": [1.94]}, "next_atom_beyond_those_A": 2.5, "Voronoi_volume_A3": 12.9, "from_the_nearest_Ru_site_A": 0.18, "Bader_charge_e": 1.25, "moment_muB": 0.0}, "emptiest_Ru_site_before_it_was_emptied": {"height_A": -1.07, "neighbours_A": {"N": [2.23], "Si": [2.38], "Ru": [2.52, 2.59, 2.62, 2.65, 2.68, 2.7, 2.78, 2.82, 2.82]}, "next_atom_beyond_those_A": 3.02, "Voronoi_volume_A3": 13.0}, "nearest_atom_to_that_site_now_A": 2.12, "V_to_that_A": 2.86, "over_the_lowest_form_eV": {"r²SCAN": 0.0}}, {"form": "C", "V": {"height_A": -0.84, "neighbours_A": {"N": [2.02]}, "next_atom_beyond_those_A": 2.65, "Voronoi_volume_A3": 13.7, "from_the_nearest_Ru_site_A": 0.11, "Bader_charge_e": 1.29, "moment_muB": 0.0}, "emptiest_Ru_site_before_it_was_emptied": {"height_A": -1.07, "neighbours_A": {"N": [2.23], "Si": [2.38], "Ru": [2.52, 2.59, 2.62, 2.65, 2.68, 2.7, 2.78, 2.82, 2.82]}, "next_atom_beyond_those_A": 3.02, "Voronoi_volume_A3": 13.0}, "nearest_atom_to_that_site_now_A": 2.12, "V_to_that_A": 4.42, "over_the_lowest_form_eV": {"r²SCAN": 0.05}}, {"form": "D", "V": {"height_A": -0.82, "neighbours_A": {"N": [1.98]}, "next_atom_beyond_those_A": 2.53, "Voronoi_volume_A3": 15.3, "from_the_nearest_Ru_site_A": 0.2, "Bader_charge_e": 1.25, "moment_muB": 0.0}, "emptiest_Ru_site_before_it_was_emptied": {"height_A": -0.98, "neighbours_A": {"N": [2.15], "Ru": [2.56, 2.62, 2.62, 2.63, 2.64, 2.69, 2.7, 2.82, 2.82]}, "next_atom_beyond_those_A": 3.19, "Voronoi_volume_A3": 14.2}, "nearest_atom_to_that_site_now_A": 2.3, "V_to_that_A": 2.93, "over_the_lowest_form_eV": {"r²SCAN": 1.13}}, {"form": "E", "V": {"height_A": -0.82, "neighbours_A": {"N": [1.97]}, "next_atom_beyond_those_A": 2.49, "Voronoi_volume_A3": 15.3, "from_the_nearest_Ru_site_A": 0.18, "Bader_charge_e": 1.26, "moment_muB": 0.0}, "emptiest_Ru_site_before_it_was_emptied": {"height_A": -0.98, "neighbours_A": {"N": [2.15], "Ru": [2.56, 2.62, 2.62, 2.63, 2.64, 2.69, 2.7, 2.82, 2.82]}, "next_atom_beyond_those_A": 3.19, "Voronoi_volume_A3": 14.2}, "nearest_atom_to_that_site_now_A": 2.31, "V_to_that_A": 2.89, "over_the_lowest_form_eV": {"r²SCAN": 1.15}}], "lowest_form_over_the_lowest_state_of_V_here_eV": {"r²SCAN": 1.07, "PBEsol": 1.11, "RPBE": 1.04}, "main_hops": [{"hop": 1, "between_forms": ["one that isn't listed", "one that isn't listed"], "atoms_that_move_A": [["Ru", 2.32]], "Ru_at_the_top": {"height_A": -0.89, "neighbours_A": {"N": [2.0], "V": [2.34], "Si": [2.49], "Ru": [2.55, 2.64]}, "next_atom_beyond_those_A": 2.79, "Voronoi_volume_A3": 16.9, "Bader_charge_e": 0.1, "moment_muB": -0.49}, "top_over_the_lowest_form_eV": {"r²SCAN": 2.14}}, {"hop": 2, "between_forms": ["one that isn't listed", "one that isn't listed"], "atoms_that_move_A": [["Ru", 2.72]], "Ru_at_the_top": {"height_A": -0.92, "neighbours_A": {"Si": [2.38], "Ru": [2.4, 2.49], "V": [2.42]}, "next_atom_beyond_those_A": 2.88, "Voronoi_volume_A3": 18.6, "Bader_charge_e": -0.3, "moment_muB": -0.0}, "top_over_the_lowest_form_eV": {"r²SCAN": 2.14}}, {"hop": 3, "between_forms": ["E", "D"], "atoms_that_move_A": [["V", 2.99]], "V_at_the_top": {"height_A": 0.01, "neighbours_A": {"N": [2.18, 2.25, 2.6], "Ru": [2.47, 2.68], "Si": [2.73]}, "next_atom_beyond_those_A": 3.08, "Voronoi_volume_A3": 16.7, "Bader_charge_e": 1.36, "moment_muB": 1.85}, "top_over_its_two_ends_eV": {"r²SCAN": [1.06, 1.08]}, "top_over_the_lowest_form_eV": {"r²SCAN": 2.21}}], "lowest_route_along_[2-1-10]": {"hops_in_a_repeat": 20, "repeat_A": {"[2-1-10]": 13.52, "[01-10]": 0.0}, "highest_hop": 3, "migration_barrier_eV": {"r²SCAN": 2.21, "PBEsol": 2.77, "RPBE": 2.34}}, "lowest_route_along_[01-10]": {"hops_in_a_repeat": 20, "repeat_A": {"[2-1-10]": 6.76, "[01-10]": 11.71}, "highest_hop": 3, "migration_barrier_eV": {"r²SCAN": 2.21, "PBEsol": 2.77, "RPBE": 2.34}}}, {"defect": "V as an interstitial, or on a site beside an interstitial Ru atom", "searched": {"PET-MAD": {"starts": 278, "forms": 93, "paths": 455}, "r²SCAN": {"forms": 7, "paths": 2, "further_tops_looked_at": 5}}, "forms": [{"form": "A", "V": {"height_A": 0.94, "neighbours_A": {"N": [2.03, 2.08]}, "next_atom_beyond_those_A": 2.3, "Voronoi_volume_A3": 13.6, "from_the_nearest_Ru_site_A": 2.24, "Bader_charge_e": 1.34, "moment_muB": 1.36}, "over_the_lowest_form_eV": {"r²SCAN": 0.0}}, {"form": "B", "V": {"height_A": 1.28, "neighbours_A": {"N": [1.9, 1.98]}, "next_atom_beyond_those_A": 2.21, "Voronoi_volume_A3": 11.4, "from_the_nearest_Ru_site_A": 2.48, "Bader_charge_e": 1.45, "moment_muB": 1.45}, "host_atoms_well_off_their_sites": 3, "over_the_lowest_form_eV": {"r²SCAN": 1.04}}, {"form": "C", "V": {"height_A": 0.63, "neighbours_A": {"N": [1.99, 2.11, 2.15, 2.51], "Ru": [2.24, 2.31], "Si": [2.37]}, "next_atom_beyond_those_A": 2.59, "Voronoi_volume_A3": 10.8, "from_the_nearest_Ru_site_A": 2.1, "Bader_charge_e": 1.36, "moment_muB": 0.52}, "over_the_lowest_form_eV": {"r²SCAN": 1.19}}], "lowest_form_over_the_lowest_state_of_V_here_eV": {"r²SCAN": 0.78, "PBEsol": 0.92, "RPBE": 0.94}, "main_hops": [{"hop": 1, "between_forms": ["C", "B"], "atoms_that_move_A": [["V", 4.1], ["N", 0.87]], "V_at_the_top": {"height_A": 0.82, "neighbours_A": {"N": [1.84, 2.13]}, "next_atom_beyond_those_A": 2.34, "Voronoi_volume_A3": 11.4, "Bader_charge_e": 1.34, "moment_muB": 0.98}, "top_over_its_two_ends_eV": {"r²SCAN": [1.1, 1.26]}, "top_over_the_lowest_form_eV": {"r²SCAN": 2.3}}], "lowest_route_along_[2-1-10]": {"hops_in_a_repeat": 9, "repeat_A": {"[2-1-10]": 13.52, "[01-10]": 0.0}, "highest_hop": 1, "migration_barrier_eV": {"r²SCAN": 2.3, "PBEsol": 2.29, "RPBE": 2.0}}, "lowest_route_along_[01-10]": {"hops_in_a_repeat": 9, "repeat_A": {"[2-1-10]": 6.76, "[01-10]": 11.71}, "highest_hop": 1, "migration_barrier_eV": {"r²SCAN": 2.3, "PBEsol": 2.29, "RPBE": 2.0}}}], "result": {"in the perfect crystal": {"carried_in_r²SCAN_by": "V in place of Ru, with one Ru vacancy", "activation_energy_eV": {"r²SCAN": 4.96, "PBEsol": 5.25, "RPBE": 4.64}}, "along [2-1-10]": {"carried_in_r²SCAN_by": "V as an interstitial, or on a site beside an interstitial Ru atom", "activation_energy_eV": {"r²SCAN": 3.08, "PBEsol": 3.21, "RPBE": 2.94}}, "along [01-10]": {"carried_in_r²SCAN_by": "V as an interstitial, or on a site beside an interstitial Ru atom", "activation_energy_eV": {"r²SCAN": 3.08, "PBEsol": 3.21, "RPBE": 2.94}}, "segregation_energy_eV_negative_if_bound": {"r²SCAN": -0.63, "PBEsol": -0.6, "RPBE": -0.58}, "easiest_top_over_the_lowest_state_in_the_perfect_crystal_eV": {"r²SCAN": 2.45, "PBEsol": 2.61, "RPBE": 2.36}, "easiest_direction_less_the_perfect_crystal_eV": {"r²SCAN": -1.88, "PBEsol": -2.05, "RPBE": -1.7}, "agreement": "The methods agree on the sign. In r²SCAN, PBEsol and RPBE the activation energy is lower along the interface. They span 0.35 eV, or 17% of the largest.", "with_the_segregation_energy_counted": {"about": "That difference plus the segregation energy is the change in the activation energy of the flux of V, while it's dilute and in equilibrium with the perfect crystal. A strongly bound one soon fills its sites, and then gains less.", "easiest_direction_less_the_perfect_crystal_eV": {"r²SCAN": -2.51, "PBEsol": -2.65, "RPBE": -2.29}, "agreement": "The methods agree on the sign. In r²SCAN, PBEsol and RPBE that flux has a lower activation energy along the interface. They span 0.36 eV, or 14% of the largest."}, "log10_rates": {"about": "The common logarithm of (kT/h) exp(−E/kT), per second, with that activation energy as E. The prefactor is assumed, and entropies and correlation are left out, so it may be off by a few powers of ten.", "at_100_C": {"easiest direction": {"r²SCAN": -28.7, "PBEsol": -30.5, "RPBE": -26.8, "spread": 3.7}, "perfect crystal": {"r²SCAN": -54.1, "PBEsol": -58.0, "RPBE": -49.8, "spread": 8.2}}, "at_400_C": {"easiest direction": {"r²SCAN": -9.9, "PBEsol": -10.9, "RPBE": -8.9, "spread": 2.0}, "perfect crystal": {"r²SCAN": -24.0, "PBEsol": -26.2, "RPBE": -21.6, "spread": 4.6}}}}, "structures": {"of": "V as an interstitial, or on a site beside an interstitial Ru atom, at the interface, relaxed in r²SCAN", "cell_A": [[13.5215, 0.0, 0.0], [-6.7608, 11.71, 0.0], [0.0, 0.0, 24.551]], "interface_at_z_A": 12.28, "symbols": "Si Si Si N N N N Si Si Si N N N N Si Si Si N N N N Si Si Si N N N N Si Si Si N N N N Si Si Si N N N N Ru Ru Ru Ru Ru Ru Ru Ru Ru Ru Ru Ru Ru Ru Ru Ru Ru Ru Ru Ru Ru Ru Ru Ru Ru Si Si Si N N N N Si Si Si N N N N Si Si Si N N N N Si Si Si N N N N Si Si Si N N N N Si Si Si N N N N Si Si Si N N N N Si Si Si N N N N Si Si Si N N N N Si Si Si N N N N Si Si Si N N N N Si Si Si N N N N Si Si Si N N N N Si Si Si N N N N Si Si Si N N N N Si Si Si N N N N Si Si Si N N N N Si Si Si N N N N Ru Ru Ru Ru Ru Ru Ru Ru Ru Ru Ru Ru Ru Ru Ru Ru Ru Ru Ru Ru Ru Ru Ru Ru Ru Ru Ru Ru Ru Ru Ru Ru Ru Ru Ru Ru Ru Ru Ru Ru Ru Ru Ru Ru Ru Ru Ru Ru Ru Ru Ru Ru Ru Ru Ru Ru Ru Ru Ru Ru Ru Ru Ru Ru Ru Ru Ru Ru Ru Ru Ru Ru Ru Ru Ru Ru Ru Ru Ru Ru Ru Ru Ru Ru Ru Ru Ru Ru Ru Ru Ru Ru Ru Ru Ru Ru Ru Ru Ru Ru Ru Ru Ru Ru Ru Ru Ru Ru Ru Ru Ru Ru Ru Ru Ru Ru Ru Ru Ru Ru Ru Ru Ru Ru Ru V", "lowest_form_A": [[5.56, 6.4, 21.94], [5.19, 9.4, 21.88], [2.72, 7.6, 21.95], [4.49, 7.79, 22.01], [11.28, 1.07, 21.82], [6.95, 1.43, 21.82], [2.04, 9.21, 21.82], [-1.22, 10.32, 21.88], [5.22, 1.65, 21.95], [-4.0, 11.5, 21.94], [4.5, 0.03, 22.01], [4.53, 5.0, 21.82], [0.17, 5.33, 21.82], [2.06, 1.39, 21.82], [-1.19, 2.46, 21.95], [-1.56, 5.52, 21.94], [9.54, 3.7, 21.88], [-2.23, 3.9, 22.01], [-2.26, 8.89, 21.8], [6.95, 9.22, 21.8], [8.83, 5.32, 21.8], [7.97, 1.47, 23.22], [1.5, 10.07, 23.22], [10.8, 0.17, 23.22], [9.01, 0.0, 23.22], [2.04, 6.82, 23.37], [6.61, 6.43, 23.38], [4.72, 10.33, 23.2], [1.08, 5.34, 23.28], [1.6, 2.17, 23.28], [4.08, 4.2, 23.28], [2.25, 3.9, 23.21], [-4.5, 10.58, 23.38], [-0.18, 10.26, 23.2], [4.88, 2.63, 23.37], [7.9, 9.18, 23.23], [8.38, 6.16, 23.23], [-2.76, 8.08, 23.23], [-4.51, 7.81, 23.18], [8.97, 2.83, 23.2], [-0.17, 2.26, 23.37], [-2.11, 6.41, 23.38], [4.95, 10.17, 0.68], [10.39, 0.82, 0.84], [9.0, 3.11, 0.68], [7.59, 5.4, 0.71], [6.31, 7.77, 0.62], [-5.88, 10.24, 0.71], [-0.46, 0.89, 0.66], [-1.81, 3.14, 0.74], [-3.13, 5.49, 0.62], [-4.51, 7.81, 0.79], [-3.19, 10.16, 0.62], [2.24, 0.79, 0.64], [0.85, 3.18, 0.82], [-0.44, 5.47, 0.64], [-1.72, 7.78, 0.71], [-0.43, 10.15, 0.68], [4.94, 0.76, 0.74], [3.58, 3.05, 0.82], [2.33, 5.48, 0.82], [1.0, 7.76, 0.66], [2.27, 10.11, 0.84], [7.61, 0.78, 0.84], [6.22, 3.07, 0.66], [4.96, 5.45, 0.64], [3.63, 7.81, 0.74], [5.68, 6.4, 13.31], [5.29, 9.51, 13.3], [2.85, 7.54, 13.31], [4.62, 7.84, 13.34], [11.31, 1.22, 13.32], [6.76, 1.6, 13.41], [2.17, 9.11, 13.32], [-1.12, 10.14, 13.3], [5.0, 1.49, 13.32], [-4.06, 11.44, 13.28], [-2.26, 11.51, 13.39], [4.89, 4.82, 13.41], [0.16, 5.3, 13.22], [2.12, 1.39, 13.22], [-1.2, 2.6, 13.31], [-1.57, 5.6, 13.28], [9.39, 3.81, 13.31], [11.16, 3.98, 13.36], [-2.12, 8.75, 13.22], [7.0, 9.35, 13.25], [8.79, 5.41, 13.34], [7.93, 1.38, 14.67], [1.61, 10.06, 14.62], [10.78, 0.25, 14.62], [9.01, 0.01, 14.54], [2.29, 6.69, 14.72], [6.6, 6.44, 14.79], [4.74, 10.35, 14.7], [1.21, 5.3, 14.62], [1.58, 2.3, 14.62], [4.01, 4.09, 14.71], [2.29, 3.92, 14.52], [-4.53, 10.68, 14.76], [-0.14, 10.25, 14.7], [4.67, 2.46, 14.76], [7.99, 9.27, 14.66], [8.34, 6.28, 14.71], [-2.72, 7.98, 14.64], [-4.47, 7.87, 14.63], [8.86, 2.9, 14.7], [-0.16, 2.52, 14.72], [-2.03, 6.4, 14.75], [5.56, 6.4, 16.17], [5.23, 9.44, 16.12], [2.76, 7.62, 16.14], [4.51, 7.82, 16.12], [11.27, 1.06, 16.11], [6.98, 1.42, 16.14], [2.05, 9.23, 16.11], [-1.19, 10.28, 16.12], [5.23, 1.6, 16.18], [-4.0, 11.54, 16.15], [4.52, -0.01, 16.13], [4.54, 4.94, 16.15], [0.24, 5.34, 16.1], [2.04, 1.45, 16.1], [-1.2, 2.48, 16.13], [-1.52, 5.51, 16.14], [9.49, 3.74, 16.14], [11.26, 3.9, 16.1], [-2.22, 8.85, 16.1], [6.98, 9.26, 16.11], [8.8, 5.36, 16.14], [7.98, 1.43, 17.56], [1.55, 10.09, 17.54], [10.78, 0.2, 17.54], [9.02, 0.0, 17.53], [2.24, 6.77, 17.58], [6.54, 6.38, 17.61], [4.74, 10.3, 17.56], [1.22, 5.34, 17.54], [1.54, 2.29, 17.54], [4.02, 4.09, 17.58], [2.26, 3.91, 17.53], [-4.52, 10.69, 17.58], [-0.21, 10.27, 17.56], [4.75, 2.48, 17.6], [7.98, 9.25, 17.54], [8.3, 6.21, 17.57], [-2.74, 8.0, 17.53], [-4.5, 7.82, 17.54], [9.0, 2.87, 17.56], [-0.22, 2.46, 17.58], [-2.01, 6.38, 17.58], [5.55, 6.39, 19.04], [5.22, 9.43, 18.99], [2.75, 7.62, 19.03], [4.51, 7.81, 19.03], [11.29, 1.04, 18.98], [6.99, 1.45, 18.99], [2.02, 9.23, 18.98], [-1.21, 10.29, 18.99], [5.22, 1.62, 19.04], [-4.01, 11.53, 19.03], [4.51, 0.0, 19.04], [4.53, 4.94, 19.0], [0.23, 5.35, 18.98], [2.02, 1.43, 18.98], [-1.2, 2.48, 19.02], [-1.53, 5.52, 19.02], [9.52, 3.72, 19.0], [-2.25, 3.91, 19.03], [-2.23, 8.84, 18.97], [6.98, 9.26, 18.97], [8.78, 5.33, 18.99], [7.98, 1.44, 20.42], [1.53, 10.09, 20.41], [10.78, 0.18, 20.41], [9.02, 0.0, 20.44], [2.24, 6.76, 20.47], [6.54, 6.38, 20.48], [4.73, 10.28, 20.42], [1.21, 5.33, 20.42], [1.54, 2.29, 20.42], [4.01, 4.09, 20.43], [2.25, 3.9, 20.44], [-4.51, 10.67, 20.47], [-0.23, 10.28, 20.42], [4.74, 2.49, 20.48], [7.98, 9.24, 20.4], [8.3, 6.2, 20.41], [-2.75, 8.0, 20.4], [-4.51, 7.81, 20.42], [9.02, 2.86, 20.42], [-0.22, 2.46, 20.47], [-2.03, 6.38, 20.46], [3.63, 10.94, 2.86], [8.99, 1.58, 2.86], [7.65, 3.89, 2.76], [6.31, 6.27, 2.84], [4.98, 8.6, 2.74], [6.3, 10.95, 2.76], [11.74, 1.58, 2.78], [10.34, 3.92, 2.73], [9.01, 6.2, 2.75], [7.63, 8.61, 2.75], [-4.49, 10.92, 2.84], [0.91, 1.54, 2.78], [-0.5, 3.94, 2.8], [-1.83, 6.24, 2.84], [-3.12, 8.61, 2.76], [-1.8, 10.9, 2.73], [3.59, 1.51, 2.8], [2.25, 3.9, 2.82], [0.88, 6.24, 2.78], [-0.43, 8.59, 2.76], [0.89, 10.9, 2.86], [6.29, 1.57, 2.78], [4.97, 3.93, 2.78], [3.66, 6.26, 2.8], [2.26, 8.57, 2.78], [4.97, 10.13, 4.92], [10.37, 0.79, 4.92], [9.01, 3.14, 4.92], [7.66, 5.46, 4.9], [6.3, 7.82, 4.91], [7.65, 10.15, 4.9], [-0.46, 0.78, 4.92], [11.7, 3.12, 4.93], [10.35, 5.45, 4.92], [-4.51, 7.81, 4.9], [-3.15, 10.14, 4.92], [2.24, 0.78, 4.9], [0.88, 3.12, 4.92], [-0.46, 5.47, 4.91], [-1.81, 7.82, 4.9], [-0.48, 10.14, 4.92], [4.96, 0.77, 4.93], [3.61, 3.12, 4.92], [2.25, 5.48, 4.92], [0.9, 7.81, 4.92], [2.26, 10.14, 4.92], [7.64, 0.78, 4.93], [6.3, 3.12, 4.92], [4.96, 5.46, 4.91], [3.61, 7.82, 4.93], [3.6, 10.92, 7.07], [9.02, 1.55, 7.06], [7.66, 3.9, 7.05], [6.31, 6.25, 7.06], [4.94, 8.59, 7.07], [6.3, 10.92, 7.06], [11.74, 1.55, 7.08], [10.38, 3.89, 7.06], [9.02, 6.26, 7.04], [7.67, 8.57, 7.04], [-4.52, 10.92, 7.08], [0.89, 1.56, 7.08], [-0.44, 3.89, 7.08], [-1.81, 6.25, 7.07], [-3.18, 8.58, 7.04], [-1.8, 10.94, 7.07], [3.6, 1.57, 7.08], [2.25, 3.9, 7.04], [0.89, 6.25, 7.08], [-0.46, 8.59, 7.06], [0.89, 10.93, 7.08], [6.3, 1.57, 7.08], [4.94, 3.9, 7.08], [3.59, 6.24, 7.08], [2.22, 8.58, 7.08], [4.94, 10.15, 9.2], [10.37, 0.76, 9.2], [9.03, 3.1, 9.14], [7.71, 5.46, 9.12], [6.32, 7.81, 9.14], [7.62, 10.09, 9.15], [-0.44, 0.74, 9.24], [-1.75, 3.08, 9.2], [10.34, 5.46, 9.14], [-4.52, 7.8, 9.24], [-3.16, 10.13, 9.15], [2.24, 0.8, 9.15], [0.89, 3.09, 9.25], [-0.44, 5.45, 9.15], [-1.84, 7.86, 9.15], [-0.46, 10.15, 9.2], [4.95, 0.85, 9.21], [3.61, 3.13, 9.24], [2.21, 5.47, 9.22], [0.85, 7.81, 9.24], [2.23, 10.15, 9.2], [7.65, 0.79, 9.2], [6.31, 3.16, 9.21], [4.94, 5.45, 9.16], [3.54, 7.79, 9.18], [3.53, 10.94, 11.25], [9.04, 1.5, 11.22], [7.74, 3.94, 11.27], [6.36, 6.26, 11.12], [4.9, 8.47, 11.21], [6.38, 10.87, 11.31], [11.71, 1.42, 11.28], [10.48, 3.9, 11.22], [9.02, 6.17, 11.33], [7.59, 8.59, 11.32], [-4.53, 10.88, 11.11], [0.95, 1.51, 11.35], [-0.35, 3.91, 11.37], [-1.85, 6.27, 11.1], [-3.12, 8.63, 11.31], [-1.88, 11.04, 11.22], [3.53, 1.67, 11.4], [2.25, 3.93, 11.24], [0.84, 6.22, 11.35], [-0.56, 8.56, 11.32], [0.91, 10.98, 11.24], [6.39, 1.61, 11.29], [4.87, 4.03, 11.39], [3.51, 6.26, 11.23], [2.13, 8.66, 11.27], [6.57, 3.6, 13.22]], "top_of_the_easiest_route_A": [[5.56, 6.4, 21.94], [5.19, 9.4, 21.88], [2.72, 7.6, 21.95], [4.49, 7.79, 22.01], [11.28, 1.07, 21.82], [6.95, 1.43, 21.82], [2.04, 9.21, 21.82], [-1.22, 10.32, 21.88], [5.22, 1.65, 21.95], [-4.0, 11.5, 21.94], [4.5, 0.03, 22.01], [4.53, 5.0, 21.82], [0.17, 5.33, 21.82], [2.06, 1.39, 21.82], [-1.19, 2.46, 21.95], [-1.56, 5.52, 21.94], [9.54, 3.7, 21.88], [-2.23, 3.9, 22.01], [-2.26, 8.89, 21.8], [6.95, 9.22, 21.8], [8.83, 5.32, 21.8], [7.97, 1.47, 23.22], [1.5, 10.07, 23.22], [10.8, 0.17, 23.22], [9.01, 0.0, 23.22], [2.04, 6.82, 23.37], [6.61, 6.43, 23.38], [4.72, 10.33, 23.2], [1.08, 5.34, 23.28], [1.6, 2.17, 23.28], [4.08, 4.2, 23.28], [2.25, 3.9, 23.21], [-4.5, 10.58, 23.38], [-0.18, 10.26, 23.2], [4.88, 2.63, 23.37], [7.9, 9.18, 23.23], [8.38, 6.16, 23.23], [-2.76, 8.08, 23.23], [-4.51, 7.81, 23.18], [8.97, 2.83, 23.2], [-0.17, 2.26, 23.37], [-2.11, 6.41, 23.38], [4.95, 10.17, 0.68], [10.39, 0.82, 0.84], [9.0, 3.11, 0.68], [7.59, 5.4, 0.71], [6.31, 7.77, 0.62], [-5.88, 10.24, 0.71], [-0.46, 0.89, 0.66], [-1.81, 3.14, 0.74], [-3.13, 5.49, 0.62], [-4.51, 7.81, 0.79], [-3.19, 10.16, 0.62], [2.24, 0.79, 0.64], [0.85, 3.18, 0.82], [-0.44, 5.47, 0.64], [-1.72, 7.78, 0.71], [-0.43, 10.15, 0.68], [4.94, 0.76, 0.74], [3.58, 3.05, 0.82], [2.33, 5.48, 0.82], [1.0, 7.76, 0.66], [2.27, 10.11, 0.84], [7.61, 0.78, 0.84], [6.22, 3.07, 0.66], [4.96, 5.45, 0.64], [3.63, 7.81, 0.74], [5.69, 6.4, 13.29], [5.41, 9.54, 13.31], [2.97, 7.55, 13.37], [4.71, 7.91, 13.37], [11.41, 1.23, 13.36], [6.88, 1.24, 13.31], [2.18, 9.06, 13.34], [-1.05, 10.22, 13.29], [5.17, 1.53, 13.32], [-4.0, 11.44, 13.28], [-2.21, 11.56, 13.35], [4.58, 5.04, 13.24], [0.66, 5.68, 13.29], [2.17, 1.4, 13.25], [-0.92, 2.44, 13.3], [-0.97, 5.67, 13.18], [8.81, 3.53, 13.15], [11.86, 4.04, 13.03], [-2.07, 8.82, 13.22], [7.1, 9.28, 13.25], [8.54, 5.2, 13.5], [7.95, 1.28, 14.64], [1.67, 10.03, 14.64], [10.84, 0.25, 14.62], [9.1, -0.05, 14.56], [2.52, 6.72, 14.83], [6.56, 6.44, 14.81], [4.85, 10.37, 14.71], [1.45, 5.37, 14.73], [1.7, 2.3, 14.67], [4.11, 4.11, 14.64], [2.38, 3.9, 14.61], [-4.43, 10.62, 14.75], [-0.09, 10.22, 14.72], [4.78, 2.48, 14.72], [8.09, 9.22, 14.64], [8.24, 6.21, 14.83], [-2.61, 8.01, 14.64], [-4.38, 7.73, 14.58], [8.9, 2.78, 14.7], [-0.03, 2.48, 14.77], [-1.9, 6.37, 14.62], [5.57, 6.4, 16.2], [5.32, 9.46, 16.13], [2.86, 7.65, 16.22], [4.59, 7.86, 16.2], [11.32, 1.06, 16.12], [7.02, 1.36, 16.13], [2.1, 9.23, 16.15], [-1.13, 10.28, 16.12], [5.28, 1.6, 16.15], [-3.94, 11.51, 16.16], [4.58, -0.02, 16.12], [4.6, 4.93, 16.13], [0.32, 5.36, 16.1], [2.12, 1.42, 16.14], [-1.14, 2.46, 16.12], [-1.45, 5.48, 16.09], [9.53, 3.68, 16.08], [11.31, 3.88, 16.01], [-2.16, 8.83, 16.1], [7.08, 9.23, 16.09], [8.81, 5.3, 16.18], [8.01, 1.41, 17.55], [1.59, 10.09, 17.56], [10.82, 0.2, 17.54], [9.07, -0.0, 17.54], [2.3, 6.77, 17.62], [6.58, 6.37, 17.63], [4.82, 10.31, 17.56], [1.26, 5.34, 17.57], [1.59, 2.28, 17.55], [4.06, 4.08, 17.55], [2.3, 3.9, 17.55], [-4.46, 10.66, 17.59], [-0.17, 10.26, 17.57], [4.79, 2.47, 17.58], [8.03, 9.23, 17.55], [8.33, 6.18, 17.6], [-2.7, 7.97, 17.53], [-4.46, 7.79, 17.52], [9.04, 2.85, 17.54], [-0.18, 2.46, 17.58], [-1.97, 6.36, 17.52], [5.57, 6.38, 19.05], [5.26, 9.43, 18.99], [2.78, 7.62, 19.06], [4.54, 7.81, 19.06], [11.31, 1.04, 18.98], [7.01, 1.45, 18.98], [2.05, 9.23, 19.0], [-1.18, 10.28, 18.99], [5.25, 1.61, 19.03], [-3.98, 11.52, 19.04], [4.53, -0.0, 19.03], [4.55, 4.94, 19.0], [0.25, 5.35, 18.98], [2.04, 1.42, 19.0], [-1.18, 2.47, 19.02], [-1.51, 5.51, 19.0], [9.54, 3.7, 18.99], [-2.22, 3.9, 19.0], [-2.2, 8.82, 18.96], [7.02, 9.25, 18.97], [8.81, 5.31, 19.01], [7.99, 1.44, 20.42], [1.54, 10.1, 20.42], [10.79, 0.18, 20.41], [9.03, 0.0, 20.44], [2.25, 6.76, 20.48], [6.56, 6.38, 20.49], [4.75, 10.28, 20.42], [1.22, 5.33, 20.43], [1.55, 2.29, 20.42], [4.02, 4.09, 20.42], [2.26, 3.9, 20.45], [-4.5, 10.66, 20.47], [-0.22, 10.28, 20.43], [4.75, 2.48, 20.47], [7.99, 9.23, 20.41], [8.31, 6.2, 20.42], [-2.74, 7.99, 20.4], [-4.49, 7.81, 20.42], [9.04, 2.86, 20.42], [-0.21, 2.47, 20.47], [-2.02, 6.38, 20.45], [3.62, 10.94, 2.86], [8.98, 1.58, 2.86], [7.64, 3.89, 2.75], [6.3, 6.27, 2.83], [4.97, 8.61, 2.73], [6.29, 10.95, 2.76], [11.73, 1.58, 2.78], [10.33, 3.92, 2.74], [9.0, 6.21, 2.76], [7.62, 8.62, 2.75], [-4.5, 10.92, 2.84], [0.9, 1.54, 2.78], [-0.5, 3.95, 2.8], [-1.84, 6.24, 2.84], [-3.13, 8.61, 2.76], [-1.81, 10.9, 2.73], [3.58, 1.51, 2.8], [2.24, 3.91, 2.82], [0.86, 6.25, 2.78], [-0.44, 8.59, 2.76], [0.88, 10.9, 2.86], [6.28, 1.57, 2.78], [4.96, 3.93, 2.77], [3.64, 6.27, 2.8], [2.25, 8.57, 2.78], [4.95, 10.14, 4.92], [10.35, 0.8, 4.93], [8.99, 3.14, 4.92], [7.64, 5.46, 4.9], [6.28, 7.83, 4.91], [7.63, 10.16, 4.9], [-0.48, 0.79, 4.92], [11.68, 3.13, 4.93], [10.33, 5.46, 4.9], [-4.53, 7.82, 4.9], [-3.16, 10.15, 4.92], [2.23, 0.78, 4.9], [0.86, 3.12, 4.91], [-0.48, 5.47, 4.91], [-1.82, 7.82, 4.9], [-0.49, 10.14, 4.92], [4.94, 0.77, 4.93], [3.59, 3.11, 4.92], [2.23, 5.48, 4.91], [0.88, 7.81, 4.92], [2.24, 10.14, 4.93], [7.62, 0.78, 4.92], [6.28, 3.12, 4.91], [4.94, 5.47, 4.9], [3.59, 7.82, 4.92], [3.56, 10.93, 7.09], [8.98, 1.57, 7.07], [7.64, 3.9, 7.02], [6.26, 6.27, 7.04], [4.9, 8.6, 7.07], [6.26, 10.94, 7.06], [11.7, 1.56, 7.08], [10.34, 3.9, 7.06], [8.99, 6.27, 7.01], [7.64, 8.59, 7.03], [-4.55, 10.94, 7.08], [0.86, 1.56, 7.08], [-0.47, 3.9, 7.07], [-1.84, 6.27, 7.07], [-3.2, 8.6, 7.03], [-1.84, 10.94, 7.07], [3.57, 1.59, 7.08], [2.22, 3.92, 7.03], [0.88, 6.26, 7.07], [-0.48, 8.6, 7.07], [0.86, 10.94, 7.08], [6.27, 1.58, 7.08], [4.91, 3.91, 7.07], [3.55, 6.25, 7.08], [2.2, 8.59, 7.09], [4.9, 10.17, 9.21], [10.32, 0.78, 9.2], [8.98, 3.14, 9.18], [7.64, 5.46, 9.04], [6.27, 7.83, 9.13], [7.58, 10.12, 9.15], [-0.48, 0.78, 9.25], [-1.84, 3.11, 9.17], [10.28, 5.46, 9.13], [-4.54, 7.83, 9.2], [-3.21, 10.14, 9.15], [2.21, 0.82, 9.15], [0.88, 3.09, 9.21], [-0.48, 5.47, 9.13], [-1.87, 7.87, 9.15], [-0.49, 10.16, 9.21], [4.9, 0.86, 9.2], [3.58, 3.15, 9.26], [2.2, 5.48, 9.23], [0.82, 7.82, 9.24], [2.18, 10.15, 9.23], [7.61, 0.8, 9.18], [6.26, 3.16, 9.17], [4.9, 5.46, 9.14], [3.5, 7.78, 9.22], [3.49, 10.95, 11.25], [8.96, 1.55, 11.24], [7.6, 3.95, 11.18], [6.34, 6.27, 11.09], [4.87, 8.5, 11.22], [6.31, 10.9, 11.31], [11.63, 1.44, 11.27], [10.4, 3.89, 11.43], [8.88, 6.3, 11.21], [7.57, 8.61, 11.29], [-4.58, 10.93, 11.12], [0.87, 1.57, 11.48], [-0.54, 3.89, 11.19], [-1.85, 6.3, 11.12], [-3.18, 8.64, 11.33], [-1.94, 11.04, 11.2], [3.5, 1.67, 11.4], [2.18, 3.93, 11.24], [0.85, 6.22, 11.28], [-0.59, 8.6, 11.33], [0.86, 11.01, 11.29], [6.35, 1.67, 11.25], [4.94, 4.0, 11.35], [3.5, 6.18, 11.39], [2.1, 8.67, 11.3], [3.45, -5.84, 13.1]]}, "run_times": ["search for forms and paths on the learned potential PET-MAD, 24 runs (95 to 319 atoms): 2 to 2,240 s each on 8 vCPUs (AMD EPYC, Intel Xeon).", "search for forms and paths on the learned potential PET-MAD, 2 runs (317 to 319 atoms): 12,668 to 19,881 s each on 16 vCPUs (AMD EPYC, Intel Xeon).", "force constants on the learned potential PET-MAD, from which DFT's optimiser starts, 34 runs (317 to 319 atoms): 116 to 466 s each on 8 vCPUs (AMD EPYC, Intel Xeon).", "r²SCAN relaxations of forms, paths and saddles in the DFT code, 40 runs (317 to 319 atoms): 38 to 355 s each on one H100.", "r²SCAN single point, with a search for lower electronic states, in the DFT code, 22 runs (95 to 319 atoms): 26 to 145 s each on one H100.", "PBEsol stresses of the perfect crystal, for its lattice, in the DFT code (2 atoms): 13 s on 16 vCPUs (AMD EPYC).", "PBEsol single point, with a search for lower electronic states, in the DFT code, 9 runs (95 to 319 atoms): 20 to 79 s each on one H100.", "RPBE stresses of the perfect crystal, for its lattice, in the DFT code (2 atoms): 13 s on 16 vCPUs (AMD EPYC).", "RPBE single point, with a search for lower electronic states, in the DFT code, 9 runs (95 to 319 atoms): 21 to 68 s each on one H100.", "r²SCAN single point, with a search for lower electronic states, in the DFT code (318 atoms): 100 s on one H200.", "PBEsol single point, with a search for lower electronic states, in the DFT code (318 atoms): 60 s on one H200.", "RPBE single point, with a search for lower electronic states, in the DFT code (318 atoms): 60 s on one H200.", "r²SCAN relaxations of forms, paths and saddles in the DFT code, 10 runs (95 to 96 atoms): 599 to 2,078 s each on 8 vCPUs (AMD EPYC 9755).", "r²SCAN relaxations of forms, paths and saddles in the DFT code, in which at least one calculation stopped for want of memory, 3 runs: 1,109 to 1,518 s each on 8 vCPUs (AMD EPYC 9755).", "r²SCAN relaxations of forms, paths and saddles in the DFT code, 3 runs (95 atoms): 917 to 2,280 s each on 16 vCPUs (Intel Xeon 6975P-C, Intel Xeon Platinum 8488C).", "r²SCAN single point, with a search for lower electronic states, in the DFT code (96 atoms): 584 s on 8 vCPUs (AMD EPYC).", "PBEsol single point, with a search for lower electronic states, in the DFT code (96 atoms): 355 s on 8 vCPUs (AMD EPYC).", "RPBE single point, with a search for lower electronic states, in the DFT code (96 atoms): 338 s on 8 vCPUs (AMD EPYC)."]}